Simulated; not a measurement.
{"series": "the step X–Y + H₂ → X–H + H–Y (X and Y are the bond's own atoms), at the bonds of one interface in a stack of amorphous SiO₂ on amorphous InGaZnO₄ (model 2), at interface 2, amorphous InGaZnO₄ over amorphous SiO₂", "what_changes": "the bond", "about": "These values are gathered from the members' own records, and the series may have further members that aren't given here. A pair of members is compared in the methods that have both. The methods disagree on it if two put it in opposite orders, each by more than any stated margin, and it's otherwise too close to tell if one is within that margin. Signs are counted likewise. A percentage is null where the mean size is within the margin. Agreement between methods doesn't show that they're right.", "quantities": [{"quantity": "the barrier from the start, in eV", "methods_and_checks": ["Plane-wave PAW DFT, with waves that fade out about a cutoff of 510 eV and end at 561, the one k-point (¼, ¼, ¼) and 0.01 eV of Gaussian smearing. A learned potential proposed each route, and r²SCAN and HSE06 each relaxed its ends and its elastic band, unless a member's note says otherwise. The other hybrids are single points on HSE06's path, and the other functionals on r²SCAN's. Each member has its own lowest route, so the partner atoms can differ, as well as what the series changes. A route has a start and an end. Each is this route's own local minimum, with the reactants or the products side by side, and their lowest form can lie well under it. Against 10 measured activation energies of H₂'s reaction with dangling bonds and of the H's loss, with zero-point terms, HSE06 was 0.35 eV off on average (16% of their size). That missed our marks, but beat predicting no change between like cases. The others' mean misses were: HISS 0.36 eV (17%), r²SCAN 0.39 eV (18%). At the Si and Ge of a channel, its barriers counted from H₂ in the gas were on average 0.33 eV too low (21%), and its energies to free an H atom 0.48 eV too high (18%). Some of the measured barriers count from H₂ dissolved in the oxide, which could move that first error by 0.1 eV (6%) either way. Those are all in Si, SiGe, SiC or SiO₂, and no other material's, passivant's or step's energy was checked."], "members": [{"member": "one of the stack's own In–O bonds, at In22–O83, 0.2 Å into the amorphous SiO₂ from interface 2, amorphous InGaZnO₄ over amorphous SiO₂", "note": "In HSE06 and r²SCAN an atom over 5 Å away moves by over 0.4 Å between the ends, so the energies may include a change in the stack itself. The two paths differ in whether In31–O227 changes, so some of the functionals' spread may come from that.", "HSE06": 1.23, "HISS": 1.39, "r²SCAN": 1.32, "r²SCAN+rVV10": 1.37, "RPBE": 1.21}, {"member": "one of the stack's own Si–O bonds, at Si142–O61, 0.8 Å into the amorphous SiO₂ from interface 2, amorphous InGaZnO₄ over amorphous SiO₂", "note": "In HSE06 the program warned that an end may lie above its minimum, which would make the barrier from it too low. In HSE06 the path from the end has to climb at least 0.79 eV out of a well past the top, which is more than its barrier. So no rate is given that way. In HSE06 the path passes a well of at least 0.79 eV, so it is more than one step, and only one of its tops was climbed. In HSE06 the path dips at least 0.07 eV under its start on that side of the top, so the barrier from that dip is higher. In r²SCAN the path from the end has to climb at least 0.51 eV out of a well past the top, which is more than its barrier. So no rate is given that way. In r²SCAN the path passes a well of at least 0.51 eV, so it is more than one step, and only one of its tops was climbed. The two paths differ in whether In31–O227 changes, so some of the functionals' spread may come from that.", "HSE06": 1.53, "HISS": 1.86, "r²SCAN": 1.7, "r²SCAN+rVV10": 1.77, "RPBE": 0.94}], "agreement": {"margin": 0.05, "all methods": {"on_each_member's_sign": {"agree": 2, "disagree": 0}, "on_each_pair's_order": {"agree": 0, "disagree": 1}}, "HISS against HSE06": {"on_each_member's_sign": {"agree": 2, "disagree": 0}, "on_each_pair's_order": {"agree": 1, "disagree": 0}, "mean_difference": 0.245, "mean_absolute_difference_as_percent_of_the_mean_size": 17.8, "mean_absolute_difference_in_changes_between_members_as_percent_of_their_mean_size": 56.7}, "r²SCAN against HSE06": {"on_each_member's_sign": {"agree": 2, "disagree": 0}, "on_each_pair's_order": {"agree": 1, "disagree": 0}, "mean_difference": 0.13, "mean_absolute_difference_as_percent_of_the_mean_size": 9.4, "mean_absolute_difference_in_changes_between_members_as_percent_of_their_mean_size": 26.7}, "r²SCAN+rVV10 against HSE06": {"on_each_member's_sign": {"agree": 2, "disagree": 0}, "on_each_pair's_order": {"agree": 1, "disagree": 0}, "mean_difference": 0.19, "mean_absolute_difference_as_percent_of_the_mean_size": 13.8, "mean_absolute_difference_in_changes_between_members_as_percent_of_their_mean_size": 33.3}, "RPBE against HSE06": {"on_each_member's_sign": {"agree": 2, "disagree": 0}, "on_each_pair's_order": {"agree": 0, "disagree": 1}, "mean_difference": -0.305, "mean_absolute_difference_as_percent_of_the_mean_size": 22.1, "mean_absolute_difference_in_changes_between_members_as_percent_of_their_mean_size": 190.0}}}, {"quantity": "the reverse barrier, in eV", "methods_and_checks": ["Plane-wave PAW DFT, with waves that fade out about a cutoff of 510 eV and end at 561, the one k-point (¼, ¼, ¼) and 0.01 eV of Gaussian smearing. A learned potential proposed each route, and r²SCAN and HSE06 each relaxed its ends and its elastic band, unless a member's note says otherwise. The other hybrids are single points on HSE06's path, and the other functionals on r²SCAN's. Each member has its own lowest route, so the partner atoms can differ, as well as what the series changes. A route has a start and an end. Each is this route's own local minimum, with the reactants or the products side by side, and their lowest form can lie well under it. Against 10 measured activation energies of H₂'s reaction with dangling bonds and of the H's loss, with zero-point terms, HSE06 was 0.35 eV off on average (16% of their size). That missed our marks, but beat predicting no change between like cases. The others' mean misses were: HISS 0.36 eV (17%), r²SCAN 0.39 eV (18%). At the Si and Ge of a channel, its barriers counted from H₂ in the gas were on average 0.33 eV too low (21%), and its energies to free an H atom 0.48 eV too high (18%). Some of the measured barriers count from H₂ dissolved in the oxide, which could move that first error by 0.1 eV (6%) either way. Those are all in Si, SiGe, SiC or SiO₂, and no other material's, passivant's or step's energy was checked."], "members": [{"member": "one of the stack's own In–O bonds, at In22–O83, 0.2 Å into the amorphous SiO₂ from interface 2, amorphous InGaZnO₄ over amorphous SiO₂", "note": "In HSE06 and r²SCAN an atom over 5 Å away moves by over 0.4 Å between the ends, so the energies may include a change in the stack itself. The two paths differ in whether In31–O227 changes, so some of the functionals' spread may come from that.", "HSE06": 0.3, "HISS": 0.34, "r²SCAN": 0.17, "r²SCAN+rVV10": 0.15, "RPBE": 0.27}, {"member": "one of the stack's own Si–O bonds, at Si142–O61, 0.8 Å into the amorphous SiO₂ from interface 2, amorphous InGaZnO₄ over amorphous SiO₂", "note": "In HSE06 the program warned that an end may lie above its minimum, which would make the barrier from it too low. In HSE06 the path from the end has to climb at least 0.79 eV out of a well past the top, which is more than its barrier. So no rate is given that way. In HSE06 the path passes a well of at least 0.79 eV, so it is more than one step, and only one of its tops was climbed. In HSE06 the path dips at least 0.07 eV under its start on that side of the top, so the barrier from that dip is higher. In r²SCAN the path from the end has to climb at least 0.51 eV out of a well past the top, which is more than its barrier. So no rate is given that way. In r²SCAN the path passes a well of at least 0.51 eV, so it is more than one step, and only one of its tops was climbed. The two paths differ in whether In31–O227 changes, so some of the functionals' spread may come from that.", "HSE06": 0.19, "HISS": 0.3, "r²SCAN": 0.24, "r²SCAN+rVV10": 0.29, "RPBE": 0.0}], "agreement": {"margin": 0.05, "all methods": {"on_each_member's_sign": {"agree": 1, "disagree": 0, "too_close_to_tell": 1}, "on_each_pair's_order": {"agree": 0, "disagree": 1}}, "HISS against HSE06": {"on_each_member's_sign": {"agree": 2, "disagree": 0}, "on_each_pair's_order": {"agree": 0, "disagree": 0, "too_close_to_tell": 1}, "mean_difference": 0.075, "mean_absolute_difference_as_percent_of_the_mean_size": 30.6, "mean_absolute_difference_in_changes_between_members_as_percent_of_their_mean_size": 63.6}, "r²SCAN against HSE06": {"on_each_member's_sign": {"agree": 2, "disagree": 0}, "on_each_pair's_order": {"agree": 0, "disagree": 1}, "mean_difference": -0.04, "mean_absolute_difference_as_percent_of_the_mean_size": 36.7, "mean_absolute_difference_in_changes_between_members_as_percent_of_their_mean_size": 163.6}, "r²SCAN+rVV10 against HSE06": {"on_each_member's_sign": {"agree": 2, "disagree": 0}, "on_each_pair's_order": {"agree": 0, "disagree": 1}, "mean_difference": -0.025, "mean_absolute_difference_as_percent_of_the_mean_size": 51.0, "mean_absolute_difference_in_changes_between_members_as_percent_of_their_mean_size": 227.3}, "RPBE against HSE06": {"on_each_member's_sign": {"agree": 1, "disagree": 0, "too_close_to_tell": 1}, "on_each_pair's_order": {"agree": 1, "disagree": 0}, "mean_difference": -0.11, "mean_absolute_difference_as_percent_of_the_mean_size": 44.9, "mean_absolute_difference_in_changes_between_members_as_percent_of_their_mean_size": 145.5}}}, {"quantity": "the reaction energy, in eV", "methods_and_checks": ["Plane-wave PAW DFT, with waves that fade out about a cutoff of 510 eV and end at 561, the one k-point (¼, ¼, ¼) and 0.01 eV of Gaussian smearing. A learned potential proposed each route, and r²SCAN and HSE06 each relaxed its ends and its elastic band, unless a member's note says otherwise. The other hybrids are single points on HSE06's path, and the other functionals on r²SCAN's. Each member has its own lowest route, so the partner atoms can differ, as well as what the series changes. A route has a start and an end. Each is this route's own local minimum, with the reactants or the products side by side, and their lowest form can lie well under it. Against 10 measured activation energies of H₂'s reaction with dangling bonds and of the H's loss, with zero-point terms, HSE06 was 0.35 eV off on average (16% of their size). That missed our marks, but beat predicting no change between like cases. The others' mean misses were: HISS 0.36 eV (17%), r²SCAN 0.39 eV (18%). At the Si and Ge of a channel, its barriers counted from H₂ in the gas were on average 0.33 eV too low (21%), and its energies to free an H atom 0.48 eV too high (18%). Some of the measured barriers count from H₂ dissolved in the oxide, which could move that first error by 0.1 eV (6%) either way. Those are all in Si, SiGe, SiC or SiO₂, and no other material's, passivant's or step's energy was checked."], "members": [{"member": "one of the stack's own In–O bonds, at In22–O83, 0.2 Å into the amorphous SiO₂ from interface 2, amorphous InGaZnO₄ over amorphous SiO₂", "note": "In HSE06 and r²SCAN an atom over 5 Å away moves by over 0.4 Å between the ends, so the energies may include a change in the stack itself. The two paths differ in whether In31–O227 changes, so some of the functionals' spread may come from that.", "HSE06": 0.93, "HISS": 1.05, "r²SCAN": 1.15, "r²SCAN+rVV10": 1.21, "RPBE": 0.94}, {"member": "one of the stack's own Si–O bonds, at Si142–O61, 0.8 Å into the amorphous SiO₂ from interface 2, amorphous InGaZnO₄ over amorphous SiO₂", "note": "In HSE06 the program warned that an end may lie above its minimum, which would make the barrier from it too low. In HSE06 the path from the end has to climb at least 0.79 eV out of a well past the top, which is more than its barrier. So no rate is given that way. In HSE06 the path passes a well of at least 0.79 eV, so it is more than one step, and only one of its tops was climbed. In HSE06 the path dips at least 0.07 eV under its start on that side of the top, so the barrier from that dip is higher. In r²SCAN the path from the end has to climb at least 0.51 eV out of a well past the top, which is more than its barrier. So no rate is given that way. In r²SCAN the path passes a well of at least 0.51 eV, so it is more than one step, and only one of its tops was climbed. The two paths differ in whether In31–O227 changes, so some of the functionals' spread may come from that.", "HSE06": 1.34, "HISS": 1.56, "r²SCAN": 1.45, "r²SCAN+rVV10": 1.49, "RPBE": 0.94}], "agreement": {"margin": 0.05, "all methods": {"on_each_member's_sign": {"agree": 2, "disagree": 0}, "on_each_pair's_order": {"agree": 0, "disagree": 0, "too_close_to_tell": 1}}, "HISS against HSE06": {"on_each_member's_sign": {"agree": 2, "disagree": 0}, "on_each_pair's_order": {"agree": 1, "disagree": 0}, "mean_difference": 0.17, "mean_absolute_difference_as_percent_of_the_mean_size": 15.0, "mean_absolute_difference_in_changes_between_members_as_percent_of_their_mean_size": 24.4}, "r²SCAN against HSE06": {"on_each_member's_sign": {"agree": 2, "disagree": 0}, "on_each_pair's_order": {"agree": 1, "disagree": 0}, "mean_difference": 0.165, "mean_absolute_difference_as_percent_of_the_mean_size": 14.5, "mean_absolute_difference_in_changes_between_members_as_percent_of_their_mean_size": 26.8}, "r²SCAN+rVV10 against HSE06": {"on_each_member's_sign": {"agree": 2, "disagree": 0}, "on_each_pair's_order": {"agree": 1, "disagree": 0}, "mean_difference": 0.215, "mean_absolute_difference_as_percent_of_the_mean_size": 18.9, "mean_absolute_difference_in_changes_between_members_as_percent_of_their_mean_size": 31.7}, "RPBE against HSE06": {"on_each_member's_sign": {"agree": 2, "disagree": 0}, "on_each_pair's_order": {"agree": 0, "disagree": 0, "too_close_to_tell": 1}, "mean_difference": -0.195, "mean_absolute_difference_as_percent_of_the_mean_size": 18.1, "mean_absolute_difference_in_changes_between_members_as_percent_of_their_mean_size": 100.0}}}, {"quantity": "the top's height over the separated reactants, with the site neutral, any molecule in the gas and any carrier at the band edge of amorphous InGaZnO₄, in eV", "methods_and_checks": ["Plane-wave PAW DFT, with waves that fade out about a cutoff of 510 eV and end at 561, the one k-point (¼, ¼, ¼) and 0.01 eV of Gaussian smearing. A learned potential proposed each route, and r²SCAN and HSE06 each relaxed its ends and its elastic band, unless a member's note says otherwise. The other hybrids are single points on HSE06's path, and the other functionals on r²SCAN's. Each member has its own lowest route, so the partner atoms can differ, as well as what the series changes. A route has a start and an end. Each is this route's own local minimum, with the reactants or the products side by side, and their lowest form can lie well under it. Against 10 measured activation energies of H₂'s reaction with dangling bonds and of the H's loss, with zero-point terms, HSE06 was 0.35 eV off on average (16% of their size). That missed our marks, but beat predicting no change between like cases. The others' mean misses were: HISS 0.36 eV (17%), r²SCAN 0.39 eV (18%). At the Si and Ge of a channel, its barriers counted from H₂ in the gas were on average 0.33 eV too low (21%), and its energies to free an H atom 0.48 eV too high (18%). Some of the measured barriers count from H₂ dissolved in the oxide, which could move that first error by 0.1 eV (6%) either way. Those are all in Si, SiGe, SiC or SiO₂, and no other material's, passivant's or step's energy was checked."], "members": [{"member": "one of the stack's own In–O bonds, at In22–O83, 0.2 Å into the amorphous SiO₂ from interface 2, amorphous InGaZnO₄ over amorphous SiO₂", "note": "In HSE06 and r²SCAN an atom over 5 Å away moves by over 0.4 Å between the ends, so the energies may include a change in the stack itself. The two paths differ in whether In31–O227 changes, so some of the functionals' spread may come from that.", "HSE06": 1.27, "HISS": 1.41, "r²SCAN": 1.3, "r²SCAN+rVV10": 1.25, "RPBE": 1.4}, {"member": "one of the stack's own Si–O bonds, at Si142–O61, 0.8 Å into the amorphous SiO₂ from interface 2, amorphous InGaZnO₄ over amorphous SiO₂", "note": "In HSE06 the program warned that an end may lie above its minimum, which would make the barrier from it too low. In HSE06 the path from the end has to climb at least 0.79 eV out of a well past the top, which is more than its barrier. So no rate is given that way. In HSE06 the path passes a well of at least 0.79 eV, so it is more than one step, and only one of its tops was climbed. In HSE06 the path dips at least 0.07 eV under its start on that side of the top, so the barrier from that dip is higher. In r²SCAN the path from the end has to climb at least 0.51 eV out of a well past the top, which is more than its barrier. So no rate is given that way. In r²SCAN the path passes a well of at least 0.51 eV, so it is more than one step, and only one of its tops was climbed. The two paths differ in whether In31–O227 changes, so some of the functionals' spread may come from that.", "HSE06": 1.83, "HISS": 2.1, "r²SCAN": 1.89, "r²SCAN+rVV10": 1.85, "RPBE": 1.57}], "agreement": {"margin": 0.05, "all methods": {"on_each_member's_sign": {"agree": 2, "disagree": 0}, "on_each_pair's_order": {"agree": 1, "disagree": 0}}, "HISS against HSE06": {"on_each_member's_sign": {"agree": 2, "disagree": 0}, "on_each_pair's_order": {"agree": 1, "disagree": 0}, "mean_difference": 0.205, "mean_absolute_difference_as_percent_of_the_mean_size": 13.2, "mean_absolute_difference_in_changes_between_members_as_percent_of_their_mean_size": 23.2}, "r²SCAN against HSE06": {"on_each_member's_sign": {"agree": 2, "disagree": 0}, "on_each_pair's_order": {"agree": 1, "disagree": 0}, "mean_difference": 0.045, "mean_absolute_difference_as_percent_of_the_mean_size": 2.9, "mean_absolute_difference_in_changes_between_members_as_percent_of_their_mean_size": 5.4}, "r²SCAN+rVV10 against HSE06": {"on_each_member's_sign": {"agree": 2, "disagree": 0}, "on_each_pair's_order": {"agree": 1, "disagree": 0}, "mean_difference": 0.0, "mean_absolute_difference_as_percent_of_the_mean_size": 1.3, "mean_absolute_difference_in_changes_between_members_as_percent_of_their_mean_size": 7.1}, "RPBE against HSE06": {"on_each_member's_sign": {"agree": 2, "disagree": 0}, "on_each_pair's_order": {"agree": 1, "disagree": 0}, "mean_difference": -0.065, "mean_absolute_difference_as_percent_of_the_mean_size": 12.6, "mean_absolute_difference_in_changes_between_members_as_percent_of_their_mean_size": 69.6}}}]}